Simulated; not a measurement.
{"formula": "SrCa3IrO6", "space_group": "C2", "property": "band gap and magnetic moments under pressure", "method": {"name": "r²SCAN, from cells of slightly less and more volume with the shape and atoms relaxed, at 0 K", "program": "The DFT code (and the DFT code for the ground state's spin–orbit coupling)", "known_error": "In our tests of r²SCAN on nine mostly stiff crystals without moments, the gap's dE/d ln V was on average 1.0 eV from the measured one and its dE/dP 7 meV per GPa, though a soft crystal's error per GPa can be many times that, and those tests say nothing of a magnet's slopes."}, "notes": ["The slopes leave out spin–orbit coupling, which can change them.", "The remaining notes are on the crystal's structure and ground state.", "The magnetic orders were compared without spin–orbit coupling, which is strong on Ir, and can change which is lowest.", "r²SCAN can choose the wrong magnetic order, or give one to a crystal that really has none."], "caution": "The crystal's structure or ground state is in some doubt; see the notes after the results.", "values": {"gap_slope_with_pressure_meV_per_GPa": -13.3, "gap_slope_with_log_volume_eV": 1.52, "least_direct_gap_slope_with_log_volume_eV": 1.17, "log_moment_slope_with_log_volume": 0.3, "hydrostatic_bulk_modulus_GPa": 115}, "structure": {"cell": {"a": 9.153, "b": 9.657, "c": 6.613, "beta": 90.58}, "sites": [["Sr", "4c", 0.1855, 0, 0.1335], ["Ca", "2a", 0, 0.3285, 0], ["Ca", "2a", 0, 0.6819, 0], ["Ca", "2b", 0, 0.1802, 0.5], ["Ca", "2b", 0, 0.5343, 0.5], ["Ca", "4c", 0.1826, 0.8577, 0.6359], ["Ir", "4c", 0.2469, 0.6812, 0.2536], ["O", "4c", 0.0639, 0.79, 0.3059], ["O", "4c", 0.0719, 0.0693, 0.7936], ["O", "4c", 0.1236, 0.5092, 0.1778], ["O", "4c", 0.1289, 0.3501, 0.6674], ["O", "4c", 0.2429, 0.751, 0.9609], ["O", "4c", 0.2484, 0.1201, 0.4559]], "relaxed_in": "r²SCAN", "starting_structure": "a calculated one from the Materials Project"}, "ground_state": {"method": "r²SCAN", "program": "The DFT code, and the DFT code for spin–orbit coupling, in r²SCAN's locally collinear form", "energy_above_hull_meV_per_atom": 31, "band_gap_eV": 0.29, "band_gap_with_spin_orbit_eV": 0.36, "magnetic_order": "antiferromagnetic", "kind_of_order_is_decided_in_this_method": false}, "notes_on_the_results": {"notes": ["With 1% less and more volume (steps of 0.01 in ln V), and the shape and atoms relaxed, in the same magnetic order, the pressure changes by +1.18 and −1.12 GPa, which is a bulk modulus of 115 GPa. Each 1% of volume changes a by 0.27%, b by 0.44% and c by 0.29%, and the angles too.", "The r²SCAN gap changes by −15 meV when squeezed and by +15 meV when stretched, so dE/d ln V is 1.52 eV and dE/dP is −13.3 meV per GPa.", "The least direct gap changes by −13 meV when squeezed and by +10 meV when stretched, so its dE/d ln V is 1.17 eV and its dE/dP is −10.2 meV per GPa.", "The integral of the spin density's size, which is 0.09 μB per atom, changes by −0.31% when squeezed and by +0.30% when stretched, so d ln m/d ln V is 0.30.", "The remaining notes are on the crystal's structure and ground state.", "Without a U, the gap in r²SCAN of a compound with moments on an open d shell can be several times too narrow.", "Spin–orbit coupling takes the ground state's largest spin moment from 0.46 to 0.14 μB.", "The two runs' gaps are 0.36 eV with the coupling and 0.31 eV without it. The gap with the coupling is given as it stands, so its difference from the ground state's own gap includes the change of PAW data. With the coupling, single spins ended up to 73° from their starting order and axis, so its changes include that.", "With spin–orbit coupling, Ir's spin density can point many ways within each atom, and r²SCAN has no unique form for that. The run with it takes the locally collinear form, which follows the spin's direction at each point. The gap and Ir's spin can depend strongly on that choice, and on the code. The projected form, which is the DFT code's default and takes only the spin along one axis, tends to give narrower gaps, and the multicollinear form wider ones. None is known to be the most accurate."]}, "run_times": {"this_property": ["r²SCAN relaxation in a fixed cell, 9 runs (44 atoms, 72 k-points, spin-polarised): from 95 s (2 steps) to 3.5 min (7 steps) on 16 vCPUs, summing to 27 min.", "r²SCAN single point with band energies, 3 runs (44 atoms, 72 k-points, bands at 101 k-points, spin-polarised): 2.9 to 3.1 min each on 16 vCPUs (AMD EPYC), summing to 9.1 min.", "Together these used 9.5 vCPU-hours."]}}